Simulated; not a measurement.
{"formula": "YAu4Al3", "space_group": "P4/mmm", "property": "Bader charges", "method": {"name": "r²SCAN, with Bader's analysis of the density", "program": "our DFT code", "known_error": "In our tests on over 100 crystals, our DFT code's and VASP's mean charges of an element differed by 0.01 e in the median, and by about 0.3 e at most, in perchlorates, where our DFT code's match a calculation with all the electrons."}, "notes": ["A Bader charge is not an oxidation state: in a salt it's usually smaller, and in an alloy it also counts how the atoms share the space.", "Our own script averages the atoms' charges, and gives any maximum of the density on a bond between two like atoms of a non-metal or metalloid to those atoms.", "Electrons between the atoms, as in an electride, count as an atom's unless the density has a maximum there.", "The values leave out spin–orbit coupling."], "caution": "Some of these results are doubtful; see the notes after them.", "values": {"mean_charges_e": {"Y": 1.77, "Au": -1.49, "Al": null}, "mean_basin_volumes_Å3": {"Y": 16.8, "Au": 26.7, "Al": 8.7}, "electrons_outside_the_atoms_per_formula_unit": null}, "structure": {"cell": {"a": 4.372, "c": 8.044}, "sites": [["Y", "1a", 0, 0, 0], ["Au", "4i", 0, 0.5, 0.3167], ["Al", "1b", 0, 0, 0.5], ["Al", "2h", 0.5, 0.5, 0.1567]], "relaxed_in": "r²SCAN", "starting_structure": "a calculated one from the Alexandria database"}, "ground_state": {"method": "r²SCAN", "program": "our DFT code", "energy_above_hull_meV_per_atom": 105, "magnetic_order": "none"}, "notes_on_the_results": {"notes": ["The density has maxima away from the nuclei, whose 0.63 electrons per formula unit belong to no atom.", "Some are so faint that a small change of the density could remove them. Al has +1.61 e with them and about +1.40 without, so its charge is not settled.", "The basins leave out 3% of the cell, where the density is under 0.001 electrons per bohr³ or belongs to no atom."]}, "run_times": {"this_property": ["Our DFT code, r²SCAN single point with Bader charges (8 atoms, 576 k-points): 37 s on 4 vCPUs (Intel Xeon)."]}}